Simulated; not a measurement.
{"reaction": "[VF₅(OH)]⁻ + HF ⇌ [VF₆]⁻ + H₂O", "what": "Exchange of hydroxide, oxide or water for HF, to give V(V) with 6 × fluoride, at a net charge of −1", "ligand": {"name": "fluoride", "as_a_neutral_molecule": "HF", "SMILES_without_its_movable_protons,_and_with_its_donors_numbered": "[F-:1]"}, "about": "An equilibrium in water at 25 °C and infinite dilution, of the sort that decides what wet etches, cleans and polishes dissolve and keep in solution. A complex here has one central atom, and is given in its lowest form found, with whatever number of bound waters that has. Ions and ligands are crossed to fill series, so many of these species would really precipitate, polymerise or react further, or form too slowly to be seen, and none of that is considered.", "series": ["Exchange of hydroxide, oxide or water for HF, to give M(V) with 6 × fluoride, at a net charge of −1", "Exchange of hydroxide, oxide or water for L, with a charge of 0, to give V(V) with 6 × L, at a net charge of −1", "Exchange of hydroxide, oxide or water for HF, to give V(V) with n × fluoride, at a net charge of −1", "Exchange of hydroxide, oxide or water for HF, to give V(V) with 6 × fluoride, at a net charge of q"], "method": {"solvent": "There are two models of the water, both inside a continuum. The fuller one gives each solute 12 explicit outer waters, beyond any that are bound to its centre. The other has no outer waters. The continuum has no hydrogen bonds, and hydrates small or highly charged ions too weakly, so without outer waters a reaction that neutralises charge is often too favourable by many powers of ten.", "structures": "The learned potential OrbMol-v2, with a cheap continuum and corrections from DFT, searched the number of bound waters, the donors, the protons' places, the shape and the conformation. The lowest forms were then relaxed in B3LYP-D4 by PySCF, in C-PCM water with SMD's radii, with def2-SVP on H to F, def2-TZVP on heavier atoms (less the main groups' f functions), and diffuse functions on N, chalcogens and halogens. They were ranked by their free energy in ωB97M-V, the main method, less 8 kJ/mol for each bound water, which is our estimate of its gain from outer waters. The lowest was given outer waters, as were any close second and any likely form with one or two more bound waters, which may last only among outer ones. The lowest of those was then taken, by that method and the potential's vibrations, or by DFT's own where those were in doubt. It's used in every method. The model with no outer waters uses the form from which that cluster was begun, which needn't be its own lowest. Except under its clusters, a species is described below as it is with no outer waters.", "outer_waters": "The learned potential searched about 250 arrangements of the outer waters on that form, and B3LYP-D4 relaxed the whole of the likeliest cluster in which the solute keeps its protons and ligands. Its vibrations are from one-sided differences of DFT's forces, less the potential's estimate of their anharmonic error. A solute X has the chemical potential of X(H₂O)₁₂, less that of (H₂O)₁₂ at a twelfth of the liquid's concentration. One minimum so stands for the liquid's many arrangements. Bound waters may come off as it relaxes, which leaves more than 12 outer ones, and those further ones are subtracted at water's own chemical potential. The solute's conformation isn't searched again among the waters, so it may keep an inner hydrogen bond that they would really open. A free ligand, or an ion with only water's ligands, usually has the mean of two or three independent searches. Any CCSD(T) value with outer waters is ωB97M-V's, plus what CCSD(T) changes in the reaction without them, in which each proton is for this counted as H₃O⁺ less H₂O. There is none if a species has another form among the waters.", "free_energies": "All methods share the terms for nuclear motion: a rigid rotor with B3LYP-D4's unscaled harmonic vibrations, from differences of its forces, with Grimme's free-rotor entropy for modes under about 100 cm⁻¹. Small imaginary wavenumbers, which waters' nearly free turns often give, count as real. The terms include the spin's multiplicity and the symmetry number, which for a complex and its clusters is that of its donors on the nearest ideal polyhedron, halved if it's chiral and its ligand isn't. A linear complex has the whole molecule's, if that is larger. Other forms, conformers and orbital degeneracy aren't counted. Solutes are at 1 mol/L, and water is the pure liquid.", "stand_ins": "So it searched again, with a closed-shell element standing in for the centre, for the forms and outer waters of [VF₅(OH)]⁻, and for the forms and outer waters of [VF₆]⁻. DFT relaxed both results with the real element, and the second was taken if it was clearly lower or a new form.", "energies": "Final energies are single points by PySCF, in the def2-TZVPD basis with density fitting, in SMD's continuum of water at 25 °C, with SMD18's radii for Br and I and at least 2 Å for each metal. Elements past Kr have def2's scalar-relativistic core potentials, and there is no other relativity, no spin–orbit coupling and no counterpoise correction. The second continuum is C-PCM, with 1.2 times the van der Waals radii (1.32 Å for H, and at least 2.4 Å for metals) and no surface tensions. The values in a vacuum are on the same structures. There most ions with two or more negative charges don't bind their last electrons, which only the basis holds in. CCSD(T) is a composite estimate of its basis limit in a vacuum, with ωB97M-V's solvation energy added: Hartree–Fock in quadruple zeta, MP2's correlation extrapolated from triple and quadruple zeta (both by PySCF), and Psi4's DLPNO-CCSD(T) less its local MP2 in triple zeta, with its normal cut-offs, but for a tight one on pairs and looser ones on triples. The bases are jun-cc-pV(n+d)Z for H, B to F and Al to Cl, cc-pwCVnZ for the d block, and aug-cc-pwCVnZ less its highest diffuse shell for the heavier p block, with core potentials from Cu on. The d block's outer cores and the heavier p block's d shells are correlated, and other cores are frozen. On 14 small reactions of ours, the local approximation was 0.014 eV (0.6% of their mean size) from canonical CCSD(T) on average, and at most 0.04 eV (3%), and bound every complex a little too weakly. The local approximation can err more for a metal's oxo ions than for other species. On seven such reactions it was within 0.04 eV of canonical CCSD(T) for four, and off by 1.0, 2.2 and 2.3 powers of ten for the rest, the last being for HMnO₄'s pKa with no outer waters, which it puts at −2.0 against the canonical −4.3 (about 50% off).", "water": "With outer waters, a water molecule's chemical potential is the step from (H₂O)₁₂ to (H₂O)₁₃, by the means of about 16 searches of each. Without them, it's that of one molecule in the continuum, at 55.34 mol/L.", "properties": "Charges, spins and Wiberg's bond orders are of ωB97M-V's orbitals in SMD, in intrinsic atomic orbitals that are built on the free atoms' Hartree–Fock orbitals. The frontier levels are that calculation's too, where the lowest empty one is often a diffuse state, and the dipole is about the centre of mass.", "tests": "Of 464 species that were searched again with twice the starts, 13 came out over 14 kJ/mol lower with outer waters, which is 2.5 powers of ten in a constant, and 13 as much higher. The largest fall was 25 kJ/mol. Of 925 searches of outer waters on ions that had several, 1 ended over 25 kJ/mol above their middle one, or the lower of two. Such a stray is left out, but wouldn't be noticed in a complex with a ligand, which nearly always has only one. In 189 reactions with no outer waters, ωB97M-V/def2-QZVPPD was 2.9 kJ/mol from the main method on average (4.2% of their free energies' mean size). In 189 reactions with no outer waters, ωB97M-V by Psi4 was 0.9 kJ/mol from the main method on average (1.3% of their free energies' mean size).", "runs": "The runs below include those on rival forms, whose warnings needn't apply to the forms that are used."}, "doubts": ["Some of these results are doubtful; see the notes after them."], "no_value_with_outer_waters": "No cluster of [VF₅(OH)]⁻ lasted in DFT: in 5 attempts, a hydroxide or hydronium ion split off.", "results": [{"model": "with no outer waters", "equation": "[VF₅(OH)]⁻ + HF ⇌ [VF₆]⁻ + H₂O", "known_error": "We found too few measured constants of this sort to check it. As a rough guide, this is the check of our binding constants. Against 553 binding constants that were measured, or follow from measured constants, ωB97M-V's values with no outer waters were 9.3 powers of ten off on average (185% of their mean size), with a mean error of +9.3.", "log₁₀ K of exchange": {"ωB97M-V": 3.9, "PBE0-D3(BJ)": 4.0, "r²SCAN-D4": 5.2, "LC-ωPBE-D3(BJ)": 4.7, "CCSD(T)": 0.0}, "agreement": "The 5 methods agree in sign, and span 5.2, or 133% of ωB97M-V's value. They share the structures and the model of the water, whose errors aren't in that spread.", "in_another_continuum": {"ωB97M-V in C-PCM": 3.7}}], "free_energy's_parts_kJ_per_mol": {"ωB97M-V energy in a vacuum": -62.7, "ωB97M-V SMD solvation": 23.7, "B3LYP-D4 nuclear motion, with spin and symmetry": 16.7, "total with no outer waters": -22.3}, "species": [{"species": "[VF₅(OH)]⁻", "spin": "singlet", "coordination_number": 6, "shape": "octahedral", "opposite_each_other": ["F and F", "F and F", "F and OH"], "bonds_to_the_centre": [{"donor": "F", "B3LYP-D4_lengths_Å": [1.786, 1.809, 1.809, 1.812, 1.83], "ωB97M-V_bond_orders": [0.76, 0.7, 0.7, 0.7, 0.66]}, {"donor": "OH", "B3LYP-D4_lengths_Å": [1.768], "ωB97M-V_bond_orders": [1.11]}], "ωB97M-V_charges_e": {"V": 1.74, "F, on average": -0.51, "OH": -0.21}, "most_positive_proton": {"on": "O", "ωB97M-V_charge_e": 0.436, "B3LYP-D4_bond_length_Å": 0.975}, "ωB97M-V_levels_eV": {"highest filled": -12.026, "lowest empty": -2.066}, "ωB97M-V_dipole_D": 4.36, "ωB97M-V_SMD_solvation_energy_kJ_per_mol": -232.9, "CCSD_T1_diagnostic": 0.031, "B3LYP-D4_zero_point_energy_kJ_per_mol": 61.6, "symmetry_number": 4, "searched": {"relaxations by the learned potential": 704, "constitutions ranked by DFT": 13, "forms that DFT began to relax": 14}}, {"species": "HF", "spin": "singlet", "most_positive_proton": {"on": "F", "ωB97M-V_charge_e": 0.511, "B3LYP-D4_bond_length_Å": 0.936}, "ωB97M-V_most_negative_donor's_charge_e": -0.51, "ωB97M-V_levels_eV": {"highest filled": -14.327, "lowest empty": 2.126}, "ωB97M-V_dipole_D": 2.17, "ωB97M-V_SMD_solvation_energy_kJ_per_mol": -17.9, "CCSD_T1_diagnostic": 0.01, "B3LYP-D4_zero_point_energy_kJ_per_mol": 23.4, "symmetry_number": 1, "searched": {"relaxations by the learned potential": 88, "constitutions ranked by DFT": 1, "forms that DFT began to relax": 1}, "its_clusters_with_outer_waters": [{"hydrogen_bonds_given_to_the_outer_waters": 1, "hydrogen_bonds_taken_from_them": 2, "ωB97M-V_charge_on_them_e": 0.17, "ωB97M-V_chemical_potential_less_that_with_no_outer_waters_kJ_per_mol": -12.1}, {"hydrogen_bonds_given_to_the_outer_waters": 1, "hydrogen_bonds_taken_from_them": 1, "ωB97M-V_charge_on_them_e": 0.16, "ωB97M-V_chemical_potential_less_that_with_no_outer_waters_kJ_per_mol": -9.1}, {"hydrogen_bonds_given_to_the_outer_waters": 1, "hydrogen_bonds_taken_from_them": 2, "ωB97M-V_charge_on_them_e": 0.17, "ωB97M-V_chemical_potential_less_that_with_no_outer_waters_kJ_per_mol": -8.6}]}, {"species": "[VF₆]⁻", "spin": "singlet", "coordination_number": 6, "shape": "octahedral", "bonds_to_the_centre": [{"donor": "F", "B3LYP-D4_lengths_Å": [1.785, 1.785, 1.785, 1.785, 1.785, 1.785], "ωB97M-V_bond_orders": [0.77, 0.77, 0.77, 0.77, 0.77, 0.77]}], "ωB97M-V_charges_e": {"V": 1.79, "F, on average": -0.47}, "ωB97M-V_levels_eV": {"highest filled": -13.21, "lowest empty": -2.51}, "ωB97M-V_dipole_D": 0.0, "ωB97M-V_SMD_solvation_energy_kJ_per_mol": -196.4, "CCSD_T1_diagnostic": 0.03, "B3LYP-D4_zero_point_energy_kJ_per_mol": 34.4, "B3LYP-D4_symmetric_stretch_of_the_bonds_to_the_centre_cm⁻¹": 656, "symmetry_number": 24, "searched": {"relaxations by the learned potential": 704, "constitutions ranked by DFT": 10, "forms that DFT began to relax": 3}, "B3LYP-D4_harmonic_wavenumbers_cm⁻¹": "136 141 146 286 290 291 312 315 316 514 515 612 614 614 656", "B3LYP-D4_atoms_Å": "V 0.000 0.000 0.000; F 0.307 -1.754 -0.119; F 0.812 0.251 -1.569; F -0.307 1.754 0.119; F -1.560 -0.217 -0.841; F 1.559 0.217 0.842; F -0.812 -0.251 1.569", "its_clusters_with_outer_waters": [{"hydrogen_bonds_given_to_the_outer_waters": 0, "hydrogen_bonds_taken_from_them": 3, "ωB97M-V_charge_on_them_e": -0.1, "B3LYP-D4_bonds_to_the_centre_Å": {"F": [1.77, 1.771, 1.776, 1.794, 1.795, 1.799]}, "ωB97M-V_chemical_potential_less_that_with_no_outer_waters_kJ_per_mol": 26.8}], "the_first_cluster's_B3LYP-D4_atoms_Å": "V 0.000 0.000 0.000; F -1.210 -1.243 -0.349; F 0.494 0.027 -1.725; F 1.219 1.279 0.342; F -1.206 1.278 -0.361; F 1.218 -1.241 0.333; F -0.480 0.028 1.710; O -1.072 7.383 -0.879; H -1.278 7.229 0.077; H -1.792 7.943 -1.204; O 2.557 3.910 -2.507; H 2.047 4.049 -1.670; H 2.540 4.769 -2.957; O 0.400 4.948 2.343; H -0.003 4.135 2.732; H 0.683 4.668 1.443; O -1.611 6.675 1.717; H -0.873 6.079 2.010; H -1.766 7.315 2.449; O -3.353 4.853 0.568; H -2.762 4.710 -0.207; H -2.858 5.529 1.087; O 1.014 4.037 -0.232; H 1.029 3.084 -0.034; H 0.124 4.206 -0.642; O -0.792 2.656 3.357; H -0.263 1.875 3.132; H -1.597 2.572 2.785; O 0.862 2.098 -3.717; H 0.756 1.389 -3.059; H 1.500 2.734 -3.306; O -2.945 2.405 1.685; H -2.495 1.944 0.957; H -3.130 3.309 1.320; O -1.364 4.678 -1.352; H -1.433 4.337 -2.278; H -1.265 5.657 -1.397; O -1.432 3.572 -3.850; H -2.180 2.964 -3.954; H -0.628 2.990 -3.825; O -2.068 8.479 3.789; H -2.969 8.402 4.139; H -1.998 9.404 3.504"}], "notes_on_the_results": {"doubts": ["[VF₅(OH)]⁻: CCSD's T1 diagnostic is large, at 0.031, so CCSD(T) is less sure than usual."]}, "run_times": ["a search by a learned potential (OrbMol-v2, with a cheap continuum), with single points by B3LYP-D4 in C-PCM water in PySCF, 4 runs (2 to 11 atoms): 18 to 71 s each on 8 vCPUs (AMD EPYC, Intel Xeon).", "relaxation of the likeliest forms by B3LYP-D4 in C-PCM water, in PySCF, 6 runs (2 to 8 atoms): 16 to 110 s each on 4 vCPUs (AMD EPYC, Intel Xeon).", "a search by a learned potential (OrbMol-v2, with a cheap continuum), with single points and forces by B3LYP-D4 in C-PCM water in PySCF, 2 runs (10 to 11 atoms): 83 to 111 s each on 8 vCPUs (AMD EPYC, Intel Xeon).", "relaxation of the likeliest forms by B3LYP-D4 in C-PCM water, in PySCF, 2 runs (11 atoms): 65 to 194 s each on 8 vCPUs (AMD EPYC).", "a search by a learned potential (OrbMol-v2, with a cheap continuum and a closed-shell stand-in for the centre), with single points by B3LYP-D4 in C-PCM water in PySCF, 2 runs (10 to 11 atoms): 54 to 64 s each on 8 vCPUs (AMD EPYC, Intel Xeon).", "a search by a learned potential (OrbMol-v2, with a cheap continuum and a closed-shell stand-in for the centre), with single points and forces by B3LYP-D4 in C-PCM water in PySCF, 2 runs (10 to 11 atoms): 75 to 156 s each on 8 vCPUs (AMD EPYC, Intel Xeon).", "vibrations by B3LYP-D4 in C-PCM water, in PySCF, 4 runs (2 to 8 atoms): 5 to 140 s each on 4 vCPUs (AMD EPYC, Intel Xeon).", "def2-TZVPD single points in PySCF, in four functionals in SMD water, and in ωB97M-V also in C-PCM and a vacuum, 5 runs (2 to 8 atoms): 9 to 198 s each on 4 vCPUs (AMD EPYC, Intel Xeon).", "a search for forms with more bound waters by a learned potential (OrbMol-v2, with a cheap continuum), with single points by B3LYP-D4 in C-PCM water in PySCF, 2 runs (10 to 11 atoms): 26 to 28 s each on 8 vCPUs (AMD EPYC).", "a search of outer waters by a learned potential (OrbMol-v2, with a cheap continuum), 6 runs (38 to 44 atoms): 374 to 837 s each on 32 vCPUs (AMD EPYC, Intel Xeon).", "relaxation with outer waters by B3LYP-D4 in C-PCM water, in PySCF, 8 runs (38 to 44 atoms): 313 to 1,833 s each on 16 vCPUs (AMD EPYC, Intel Xeon).", "a search of outer waters by a learned potential (OrbMol-v2, with a cheap continuum), with a closed-shell stand-in for the centre, 2 runs (43 to 44 atoms): 508 to 999 s each on 32 vCPUs (AMD EPYC, Intel Xeon).", "vibrations with outer waters by B3LYP-D4 in C-PCM water, in PySCF, 4 runs (38 to 43 atoms): 856 to 1,918 s each on 32 vCPUs (AMD EPYC, Intel Xeon).", "def2-TZVPD single points in PySCF, in three functionals in SMD water, 3 runs (38 atoms): 551 to 857 s each on 8 vCPUs (AMD EPYC, Intel Xeon).", "def2-TZVPD single points in PySCF, in three functionals in SMD water (43 atoms): 1,007 s on 16 vCPUs (AMD EPYC)."]}